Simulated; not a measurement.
{"formula": "MgScO(BO3)", "space_group": "Pmc2_1", "property": "Bader charges", "method": {"name": "r²SCAN, with Bader's analysis of the density", "program": "our DFT code", "known_error": "In our tests on over 100 crystals, our DFT code's and VASP's mean charges of an element differed by 0.01 e in the median, and by about 0.3 e at most, in perchlorates, where our DFT code's match a calculation with all the electrons."}, "notes": ["Sites are numbered by element in the order of the structure's list, and are given only where an element's atoms differ by 0.05 e or more.", "A Bader charge is not an oxidation state: in a salt it's usually smaller, and in an alloy it also counts how the atoms share the space.", "Our own script averages the atoms' charges, and gives any maximum of the density on a bond between two like atoms of a non-metal or metalloid to those atoms.", "The remaining notes are on the crystal's structure and ground state.", "The gap in r²SCAN is typically 20 to 30% too narrow, by our tests."], "caution": "The crystal's structure or ground state is in some doubt; see the notes after the results.", "structure": {"cell": {"a": 3.217, "b": 9.445, "c": 9.432}, "sites": [["Mg", "2a", 0, 0.0596, 0], ["Mg", "2a", 0, 0.3163, 0.4782], ["Sc", "2b", 0.5, 0.1667, 0.7064], ["Sc", "2b", 0.5, 0.4451, 0.1983], ["B", "2a", 0, 0.3707, 0.9267], ["B", "2b", 0.5, 0.1249, 0.2724], ["O", "2a", 0, 0.1333, 0.5866], ["O", "2a", 0, 0.2412, 0.8639], ["O", "2a", 0, 0.381, 0.0728], ["O", "2a", 0, 0.497, 0.8495], ["O", "2b", 0.5, 0.0035, 0.3566], ["O", "2b", 0.5, 0.1082, 0.129], ["O", "2b", 0.5, 0.2583, 0.3348], ["O", "2b", 0.5, 0.3678, 0.611]], "relaxed_in": "r²SCAN", "starting_structure": "a calculated one from the Materials Project"}, "values": {"mean_charges_e": {"Mg": 1.77, "Sc": 2.11, "B": 2.41, "O": -1.57}, "charges_of_unlike_sites_e": {"O1": -1.46, "O2": -1.61, "O3": -1.54, "O4": -1.6, "O5": -1.62, "O6": -1.66, "O7": -1.64, "O8": -1.46}, "mean_basin_volumes_Å3": {"Mg": 4.7, "Sc": 8.4, "B": 1.6, "O": 14.2}}, "ground_state": {"method": "r²SCAN", "program": "our DFT code", "energy_above_hull_meV_per_atom": 18, "magnetic_order": "none"}, "notes_on_the_results": {"notes": ["The remaining notes are on the crystal's structure and ground state.", "The crystal lies 18 meV per atom above another structure of this formula, one from OQMD in space group Pnma."]}, "run_times": {"this_property": ["Our DFT code, r²SCAN single point with Bader charges (28 atoms, 126 k-points): 17 s on 16 vCPUs (AMD EPYC)."]}}